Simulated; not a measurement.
{"material": "amorphous Zn₇₀Si₁₆In₁₄ oxide", "family": "amorphous oxide semiconductors", "design": {"base": "Zn", "second": "Si", "second_percent": 16, "third": "In", "third_percent": 14, "fourth": null, "fourth_percent": 0}, "nominal_atomic_percent": {"In": 6.28, "O": 55.16, "Si": 7.17, "Zn": 31.39}, "method": "One cell of this glass, which learned potentials quenched from the melt and DFT then relaxed. One cell's values scatter about the glass's. Springs kept the hot anions from pairing. So fast a quench leaves more disorder than a real glass has, and the composition may really crystallise or unmix. VASP then calculated the cells in r²SCAN+rVV10 at one k-point, without spin. A cell counts as relaxed if no force is over 0.15 eV/Å. A learned potential proposes how the ions follow a strain or a field, and directions in which it slides are pinned. That can leave one cell's modulus a fifth too high. The moduli are Voigt's averages, an upper bound. Neighbours are counted within 1.32 times the cation's usual distance to its three nearest anions, and their means are over the cations. The mean bond length averages each kind of bond's median. The formation energy is from the elements' crystals and molecules, whose runs had their own cutoff and k-meshes, with no correction. The electrons' responses are plain r²SCAN's. ε∞ is from our DFT code, by perturbation theory on a 3×3×3 mesh, with the cells as VASP had relaxed them. The ions' part of κ is VASP's, with Born charges from a finite field at one k-point. The spectrum is VASP's, of independent electrons on a 3×3×3 mesh, with the empty bands raised by HSE06's shift. Tauc's line is fitted where α is 30,000 to 200,000 per cm, and no gap is given where it ends well below the cells' lowest transitions. The index is at 633 nm, from our DFT code's ε∞, with that spectrum's dispersion.", "check_against_measurements": {"summary": "Against measurements on dense films and bulk glasses of oxides and oxynitrides, this method's mean error, and its root-mean-square error in a change, were: density 1% low and 5% (45 cases); Young's modulus 18% low and 21% (29 cases); index 1% high and 3% (34 cases); dielectric constant κ 3% low and 37% (76 cases); Tauc gap 13% low and 23% (31 cases, and 1 with no value). Over amorphous materials of all sorts, they were 1% high and 2% for 50 bond lengths, and 1% high and 13% for 53 coordination numbers. No formation energy or thermal conductivity was compared. Those cases had ε∞ from VASP's finite field at one k-point, so the index and κ with our DFT code's ε∞ haven't been compared with measurements.", "properties": {"density": {"bar": "met", "least_change_taken_as_resolved": "12%"}, "Young's modulus": {"bar": "missed, with an error in a change of 21% (23% among films), against a bar of 11% and 64% for predicting no change", "least_change_taken_as_resolved": "26%"}, "refractive index": {"bar": "missed, with an error in a change of 4.1% among films, against a bar of 3.5% and 19% for predicting no change", "least_change_taken_as_resolved": "7%"}, "dielectric constant κ": {"bar": "missed, with an error in a change of 37% (45% among films), against a bar of 15% and 90% for predicting no change", "least_change_taken_as_resolved": "57%"}, "mean bond length": {"bar": "missed, with an error in a change of 2.7% among films, against a bar of 2% and 22% for predicting no change", "least_change_taken_as_resolved": "4%"}, "mean coordination number": {"bar": "missed, with an error in a change of 13% (15% among films), against a bar of 10% and 69% for predicting no change", "least_change_taken_as_resolved": "17%"}}}, "atoms_in_the_cell": {"In": 6, "O": 54, "Si": 7, "Zn": 31}, "density_g_per_cm3": 5.112, "youngs_modulus_gpa": 94.399, "mean_coordination": 4.318, "mean_bond_length_angstrom": 1.965, "formation_energy_ev_per_atom": -1.887, "static_dielectric_constant": 10.239, "refractive_index": 1.952, "bulk_modulus_gpa": 101.992, "shear_modulus_gpa": 35.073, "electronic_dielectric_constant": 3.662, "hse06_gap_between_levels_at_gamma_ev": 2.851, "failures": [], "structure_from_the_learned_potential": {"cubic_cell_side_angstrom": 10.737, "positions_angstrom": {"In": [[9.744, 6.55, 0.272], [0.636, 5.382, 7.988], [8.908, 4.479, 5.472], [3.655, 7.42, 7.337], [5.56, 4.169, 5.314], [6.414, 9.984, 8.567]], "O": [[2.629, 3.374, 5.751], [4.576, 5.882, 6.103], [1.851, 3.981, 8.954], [7.634, 7.846, 4.59], [2.209, 9.99, 2.467], [0.421, 0.738, 7.533], [0.009, 4.149, 6.426], [3.181, 1.632, 3.686], [7.698, 2.52, 1.312], [9.963, 2.218, 9.976], [9.957, 0.292, 2.154], [0.381, 7.674, 1.584], [1.671, 3.698, 3.253], [9.409, 6.191, 7.581], [8.62, 2.399, 6.596], [9.346, 3.026, 3.837], [0.492, 8.824, 4.538], [9.775, 8.649, 6.835], [10.421, 4.673, 1.025], [5.204, 10.326, 4.101], [3.853, 6.377, 9.229], [3.21, 10.475, 5.801], [8.763, 0.026, 5.099], [4.199, 4.369, 3.54], [8.104, 7.399, 1.527], [1.825, 6.475, 6.629], [0.324, 10.059, 10.353], [4.675, 3.304, 9.951], [7.189, 4.866, 3.924], [6.236, 2.306, 4.38], [7.339, 7.98, 7.699], [4.905, 8.46, 5.959], [8.219, 5.482, 10.07], [1.99, 8.8, 7.811], [5.913, 7.188, 10.692], [7.328, 9.426, 10.602], [2.826, 5.148, 1.21], [5.857, 8.757, 1.978], [0.899, 1.519, 4.765], [3.428, 8.157, 0.42], [5.008, 3.053, 7.312], [2.292, 6.182, 3.606], [2.804, 1.246, 8.741], [7.149, 3.291, 8.964], [5.649, 1.108, 9.199], [9.464, 8.093, 9.378], [7.155, 5.188, 6.498], [9.862, 5.887, 3.925], [4.727, 8.748, 8.869], [0.884, 6.587, 9.795], [4.402, 0.721, 1.387], [5.907, 0.057, 6.59], [1.858, 2.03, 0.412], [8.357, 0.107, 8.493]], "Si": [[5.636, 2.679, 8.778], [8.925, 7.711, 7.889], [2.124, 2.576, 4.429], [4.499, 7.632, 10.042], [4.786, 10.062, 5.659], [6.861, 8.199, 0.823], [2.873, 4.87, 2.812]], "Zn": [[7.255, 1.266, 5.724], [0.903, 8.154, 6.303], [0.93, 1.076, 9.589], [7.835, 3.904, 0.147], [4.034, 9.553, 1.71], [3.364, 4.661, 10.065], [0.739, 3.527, 10.667], [7.656, 5.171, 8.31], [9.13, 9.941, 10.06], [8.651, 2.079, 8.535], [3.019, 2.859, 7.66], [10.45, 4.287, 2.873], [0.576, 7.13, 3.472], [2.446, 1.14, 1.913], [5.057, 1.377, 3.127], [6.438, 7.056, 6.106], [8.069, 6.424, 3.244], [3.931, 1.439, 10.376], [9.807, 1.141, 3.87], [1.97, 6.871, 0.748], [9.518, 10.646, 6.946], [0.479, 9.661, 1.583], [7.488, 3.17, 3.065], [6.491, 9.013, 3.72], [9.254, 8.888, 4.829], [1.889, 10.334, 4.339], [2.818, 5.377, 5.378], [0.875, 8.495, 9.358], [9.31, 1.551, 0.944], [10.731, 2.291, 6.517], [2.279, 10.679, 7.489]]}}, "structure_relaxed_by_dft": {"cubic_cell_side_angstrom": 10.705, "positions_angstrom": {"In": [[9.706, 6.535, 0.267], [0.627, 5.367, 7.966], [8.879, 4.469, 5.464], [3.639, 7.395, 7.304], [5.538, 4.155, 5.302], [6.403, 9.947, 8.545]], "O": [[2.632, 3.35, 5.736], [4.539, 5.85, 6.086], [1.842, 3.968, 8.925], [7.616, 7.82, 4.578], [2.209, 9.94, 2.461], [0.425, 0.73, 7.51], [0.025, 4.143, 6.397], [3.169, 1.611, 3.669], [7.664, 2.485, 1.302], [9.936, 2.226, 9.938], [9.93, 0.284, 2.153], [0.368, 7.637, 1.578], [1.668, 3.689, 3.248], [9.368, 6.16, 7.569], [8.599, 2.41, 6.556], [9.317, 3.025, 3.824], [0.497, 8.801, 4.519], [9.743, 8.616, 6.813], [10.37, 4.665, 1.027], [5.181, 10.307, 4.079], [3.847, 6.353, 9.188], [3.194, 10.449, 5.79], [8.728, 0.016, 5.077], [4.215, 4.323, 3.499], [8.093, 7.392, 1.528], [1.805, 6.46, 6.607], [0.333, 10.04, 10.33], [4.678, 3.3, 9.931], [7.164, 4.853, 3.911], [6.219, 2.303, 4.373], [7.304, 7.961, 7.685], [4.885, 8.431, 5.923], [8.169, 5.481, 10.054], [1.992, 8.767, 7.797], [5.894, 7.171, 10.659], [7.302, 9.414, 10.58], [2.81, 5.12, 1.19], [5.834, 8.719, 1.991], [0.89, 1.506, 4.752], [3.406, 8.135, 0.414], [4.996, 3.053, 7.285], [2.31, 6.161, 3.587], [2.803, 1.246, 8.726], [7.141, 3.281, 8.934], [5.637, 1.098, 9.167], [9.435, 8.077, 9.359], [7.122, 5.179, 6.478], [9.835, 5.878, 3.939], [4.704, 8.734, 8.835], [0.874, 6.557, 9.765], [4.4, 0.718, 1.382], [5.893, 0.051, 6.572], [1.834, 2.04, 0.425], [8.334, 0.109, 8.461]], "Si": [[5.628, 2.67, 8.749], [8.892, 7.686, 7.872], [2.116, 2.558, 4.414], [4.481, 7.614, 10.005], [4.768, 10.037, 5.637], [6.839, 8.18, 0.828], [2.883, 4.842, 2.791]], "Zn": [[7.231, 1.256, 5.705], [0.898, 8.142, 6.289], [0.933, 1.09, 9.556], [7.809, 3.877, 0.138], [4.026, 9.513, 1.727], [3.363, 4.647, 10.028], [0.736, 3.541, 10.636], [7.603, 5.166, 8.294], [9.108, 9.929, 10.038], [8.638, 2.075, 8.493], [3.01, 2.858, 7.64], [10.424, 4.281, 2.872], [0.589, 7.102, 3.467], [2.435, 1.122, 1.896], [5.05, 1.395, 3.11], [6.415, 7.039, 6.08], [8.038, 6.402, 3.222], [3.929, 1.42, 10.349], [9.767, 1.144, 3.859], [1.96, 6.847, 0.744], [9.491, 10.607, 6.919], [0.477, 9.619, 1.585], [7.464, 3.162, 3.042], [6.479, 9.001, 3.725], [9.233, 8.849, 4.806], [1.88, 10.312, 4.324], [2.774, 5.346, 5.367], [0.876, 8.473, 9.337], [9.301, 1.549, 0.936], [10.703, 2.283, 6.497], [2.284, 10.642, 7.484]]}}, "run_times": ["r²SCAN response to a field in our DFT code, 4 runs (96 to 98 atoms): 26 to 29 s each on one H100."]}